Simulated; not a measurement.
{"formula": "Ba4U3O10", "space_group": "C2", "property": "effective masses", "method": {"name": "r²SCAN+U without spin–orbit coupling or phonons, as the bare bands' conductivity masses, averaged over each edge's carriers at 300 K", "program": "The DFT code and BoltzTraP2 26.3.1", "known_error": "We have no test on magnets or on f bands, whose masses depend strongly on the functional and the U."}, "notes": ["A carrier's mass is the harmonic mean over directions.", "The distance to the next band is the least at one k-point, among the states within 0.1 eV of the edge.", "A density-of-states mass is that of one band with both spins which would hold as many carriers.", "The moments are held in their order, which a real crystal may have lost at 300 K. Another order, even of nearly the same energy, can halve or double a heavy mass.", "Values are capped at 50 mₑ. A heavier mass is only rough, and the interpolation's noise can make it far too light.", "These masses can depend strongly on the U, and with the same U two codes differed by a quarter in one of our tests. Real carriers in such a crystal may hop as small polarons, which are left out.", "In reality an actinide's 5f bands are much changed by spin–orbit coupling and by correlation, which are left out, so the figures for any edge that is made of them are only a rough guide.", "Coordinates of k are in the reciprocal axes of the conventional cell.", "The remaining notes are on the crystal's structure and ground state.", "The ground state's moments on uranium are the spins alone, without the orbital moments that spin–orbit coupling brings. The real moments on uranium, and their order, may be quite different, or they may vanish.", "An order of f orbitals can distort a crystal far more here than it really does.", "In our tests on UO₂, CeO₂ and CeF₃, the gap in r²SCAN+U was about 1 to 3 eV too narrow (against the measured gaps in Chen and Kaltsoyannis, J. Phys. Chem. C 126, 11426, 2022; Lukens et al., Chemical Science, 2023; and Itoh et al., Journal of Luminescence, 2009).", "With spin–orbit coupling a gap in r²SCAN+U is usually too narrow, so it needn't be nearer the real one than the gap without.", "r²SCAN+U can choose the wrong magnetic order, or give one to a crystal that really has none."], "caution": "Some of these results are doubtful; see the notes after them.", "structure": {"cell": {"a": 6.324, "b": 6.36, "c": 15.895, "beta": 101.17}, "sites": [["Ba", "4c", 0.0496, 0, 0.1413], ["Ba", "4c", 0.1986, 0.9544, 0.4101], ["U", "2a", 0, 0.4719, 0], ["U", "4c", 0.1438, 0.4682, 0.2867], ["O", "4c", 0.0966, 0.4419, 0.1428], ["O", "4c", 0.0992, 0.2101, 0.7192], ["O", "4c", 0.1067, 0.7165, 0.7131], ["O", "4c", 0.2285, 0.4987, 0.429], ["O", "4c", 0.2383, 0.2093, 0.9951]], "relaxed_in": "r²SCAN+U (U = 1 eV on uranium)", "starting_structure": "a calculated one from the Alexandria database"}, "values": {"electron_mass_mₑ": 2.3, "electron_masses_by_direction_mₑ": {"along b": 1.4, "along a": 1.7, "normal to the ab plane": "over 50"}, "electron_density_of_states_mass_mₑ": 1.7, "effective_density_of_conduction_states_at_300_K_per_cm3": 5.6e+19, "conduction_bottom_at": "zone-boundary point k = (1, 0, −0.5)", "distance_to_the_next_conduction_band_of_its_spin_eV": 0.04, "distance_to_the_conduction_bottom_of_the_other_spin_eV": 0.16, "hole_mass_mₑ": 2.4, "hole_masses_by_direction_mₑ": {"along a": 1.3, "along b": 2.8, "normal to the ab plane": 12}, "hole_density_of_states_mass_mₑ": 1.6, "effective_density_of_valence_states_at_300_K_per_cm3": 5.2e+19, "valence_top_at": "Γ", "distance_to_the_next_valence_band_of_its_spin_eV": 0.01, "distance_to_the_valence_top_of_the_other_spin_eV": "over 3"}, "ground_state": {"method": "r²SCAN+U", "program": "dft", "energy_above_hull_meV_per_atom": 42, "magnetic_order": "ferromagnetic", "kind_of_order_is_decided_in_this_method": false}, "notes_on_the_results": {"notes": ["Electrons, whose edge lies at the zone-boundary point k = (1, 0, −0.5): 1.44 mₑ along b, 1.71 along a and 68 normal to the ab plane, with a harmonic mean of 2.31. Their density-of-states mass, that of one band with both spins which would hold as many carriers as all their valleys do, is 1.70 mₑ. At the edge's own wavevector, the next band of its spin lies 0.06 eV higher. Among the states within 0.1 eV of the edge, that vertical distance falls to about 0.04 eV. The other spin's edge lies about 0.16 eV higher.", "Holes, whose edge lies at Γ: 1.27 mₑ along a, 2.79 along b and 11.9 normal to the ab plane, with a harmonic mean of 2.45. Their density-of-states mass, that of one band with both spins which would hold as many carriers as all their valleys do, is 1.63 mₑ. At the edge's own wavevector, the next band of its spin lies 0.05 eV lower. Among the states within 0.1 eV of the edge, that vertical distance falls to about 0.01 eV. The other spin's edge lies about 3.07 eV lower.", "HSE06 puts the conduction bottom at Γ, so the electrons' masses may differ from these.", "The gap of these bands, 0.97 eV, is well under HSE06's, 1.71, so their edges may be other states than the real ones, or have other shapes.", "The remaining notes are on the crystal's structure and ground state.", "The crystal's relaxation began in space group I4/mmm with 17 atoms in the primitive cell, and didn't keep that symmetry.", "The magnetic order is undecided, since the lowest states are too close to rank with confidence."]}, "run_times": {"this_property": ["r²SCAN+U single point with band energies, 5 runs (17 atoms, 120 k-points, spin-polarised): from 3.5 min (bands at 57 k-points) to 7.9 min (bands at 320 k-points) on 16 vCPUs (Intel Xeon), summing to 26 min.", "BoltzTraP2, band interpolation and Boltzmann transport (17 atoms, 11 bands, 428 irreducible k-points): 6 s on 4 vCPUs (AMD EPYC).", "Together these used 7.0 vCPU-hours."]}}